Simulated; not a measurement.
{"formula": "Ca2SnS4", "space_group": "Pbam", "property": "effective masses", "method": {"name": "r²SCAN without spin–orbit coupling or phonons, as the bare bands' conductivity masses, averaged over each edge's carriers at 300 K", "program": "The DFT code and BoltzTraP2 26.3.1", "known_error": "In our tests against HSE06 with spin–orbit coupling, r²SCAN's mean masses were 8% off for the electrons of 12 semiconductors and 13% off for the holes of nine, which were mostly too light."}, "notes": ["A carrier's mass is the harmonic mean over directions.", "The distance to the next band is the least at one k-point, among the states within 0.1 eV of the edge.", "Coordinates of k are in the reciprocal axes of the conventional cell.", "The remaining notes are on the crystal's structure and ground state.", "The gap in r²SCAN is typically 20 to 30% too narrow, by our tests."], "caution": "The crystal's structure or ground state is in some doubt; see the notes after the results.", "values": {"electron_mass_mₑ": 0.36, "electron_masses_by_direction_mₑ": {"along b": 0.28, "along a": 0.39, "along c": 0.47}, "electron_density_of_states_mass_mₑ": 0.37, "effective_density_of_conduction_states_at_300_K_per_cm3": 5.6e+18, "conduction_bottom_at": "zone-boundary point k = (0, 0, 0.5)", "distance_to_the_next_conduction_band_eV": 1.48, "hole_mass_mₑ": 1.4, "hole_masses_by_direction_mₑ": {"along b": 0.93, "along c": 1.6, "along a": 2.7}, "hole_density_of_states_mass_mₑ": 3.0, "effective_density_of_valence_states_at_300_K_per_cm3": 1.3e+20, "valence_top_at": "Γ", "distance_to_the_next_valence_band_eV": 0.0}, "structure": {"cell": {"a": 7.079, "b": 11.453, "c": 3.948}, "sites": [["Ca", "4g", 0.0929, 0.3155, 0], ["Sn", "2b", 0, 0, 0.5], ["S", "4g", 0.2353, 0.0509, 0], ["S", "4h", 0.1254, 0.7971, 0.5]], "relaxed_in": "r²SCAN", "starting_structure": "a calculated one from the Alexandria database"}, "ground_state": {"method": "r²SCAN", "program": "dft", "energy_above_hull_meV_per_atom": 20, "magnetic_order": "none"}, "notes_on_the_results": {"notes": ["The remaining notes are on the crystal's structure and ground state.", "Another structure of this formula, one from the Materials Project in space group Pnma, lies 19 meV per atom below the crystal."]}, "run_times": {"this_property": ["r²SCAN single point with band energies (14 atoms, 30 k-points, bands at 40 k-points): 18 s on 4 vCPUs (AMD EPYC).", "r²SCAN single point with band energies, 5 runs (14 atoms, 30 k-points): from 15 s (bands at 226 k-points) to 18 s (bands at 249 k-points) on 16 vCPUs (AMD EPYC), summing to 80 s.", "BoltzTraP2, band interpolation and Boltzmann transport (14 atoms, 7 bands, 733 irreducible k-points): 22 s on 4 vCPUs (AMD EPYC).", "Together these used 24 vCPU-minutes."]}}